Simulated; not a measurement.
{"formula": "Ca4Pt2In5", "space_group": "P2/m", "property": "plasma frequency and Fermi velocity", "method": {"name": "r²SCAN", "program": "The DFT code and BoltzTraP2 26.3.1", "known_error": "In our tests on 28 metals, its plasma frequencies missed the measured ones by 13% in the median and were mostly too high, most of all in the magnets Fe and FeSn, at 1.7 and 2.6 times the measured."}, "notes": ["BoltzTraP2 interpolated the bands from 11662 irreducible k-points. The sums over the Fermi surface are at 300 K, without spin–orbit coupling. The plasma frequency is Drude's, unscreened. All electrons are taken to have one mean free path λ, which isn't calculated. Correlations that make electrons heavier are left out."], "values": {"plasma_frequency_eV": 4.75, "rms_fermi_velocity_1e5_m_per_s": 6.76, "resistivity_times_mean_free_path_1e-16_ohm_m2": 16.2, "lowest_plasma_frequency_eV": 4.09, "highest_plasma_frequency_eV": 5.3, "resistivity_times_mean_free_path_along_best_axis_1e-16_ohm_m2": 13.8, "resistivity_times_mean_free_path_along_worst_axis_1e-16_ohm_m2": 21.2}, "structure": {"cell": {"a": 7.658, "b": 3.751, "c": 9.791, "beta": 93.68}, "sites": [["Ca", "2m", 0.2745, 0, 0.5522], ["Ca", "2m", 0.3327, 0, 0.1399], ["Pt", "2n", 0.4298, 0.5, 0.3576], ["In", "1b", 0, 0.5, 0], ["In", "2n", 0.0602, 0.5, 0.3152], ["In", "2n", 0.3126, 0.5, 0.8347]], "relaxed_in": "r²SCAN", "starting_structure": "a calculated one from the Alexandria database"}, "ground_state": {"method": "r²SCAN", "program": "dft", "energy_above_hull_meV_per_atom": 116, "magnetic_order": "none"}, "notes_on_the_results": {"notes": ["The plasma frequency is 5.30 eV along b, 4.79 at 20° from [10−1] and 4.09 at 6° from [101], with a root mean square of 4.75. On their own k-mesh, these sums have 0.48 states per eV and atom at the Fermi level.", "The resistivity times λ is 13.8 × 10⁻¹⁶ Ω m² along b, 15.2 at 23° from a and 21.2 at 13° from [101], with a harmonic mean of 16.2."]}, "run_times": {"this_property": ["r²SCAN single point with band energies, 20 runs (11 atoms, 160 k-points): from 14 s (bands at 202 k-points) to 64 s (bands at 1,360 k-points) on 16 vCPUs, summing to 12 min.", "BoltzTraP2, band interpolation and Boltzmann transport, 4 runs (11 atoms, 8 bands): from 4 s (74 irreducible k-points) to 14 s (1,507 irreducible k-points) on 4 vCPUs (AMD EPYC), summing to 32 s.", "BoltzTraP2, band interpolation and Boltzmann transport, 2 runs (11 atoms, 8 bands): 50 s (4,082 irreducible k-points) and 5.8 min (11,662 irreducible k-points) on 32 vCPUs (Intel Xeon).", "Together these used 6.8 vCPU-hours."]}}